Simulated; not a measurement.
{"formula": "C6H6N4NiS2", "space_group": "P2_12_12_1", "property": "effective masses", "method": {"name": "r²SCAN+rVV10 without spin–orbit coupling or phonons, as the bare bands' conductivity masses, averaged over each edge's carriers at 300 K", "program": "The DFT code and BoltzTraP2 26.3.1"}, "notes": ["A carrier's mass is the harmonic mean over directions.", "The distance to the next band is the least at one k-point, among the states within 0.1 eV of the edge.", "A density-of-states mass is that of one band with both spins which would hold as many carriers.", "The moments are held in their order, which a real crystal may have lost at 300 K. Another order, even of nearly the same energy, can halve or double a heavy mass.", "Values are capped at 50 mₑ. A heavier mass is only rough, and the interpolation's noise can make it far too light.", "Coordinates of k are in the reciprocal axes of the conventional cell.", "The remaining notes are on the crystal's structure and ground state.", "Without a U, the gap in r²SCAN+rVV10 of a compound with moments on an open d shell can be several times too narrow.", "r²SCAN+rVV10 can choose the wrong magnetic order, or give one to a crystal that really has none."], "caution": "Some of these results are doubtful; see the notes after them.", "values": {"electron_mass_mₑ": 36, "electron_masses_by_direction_mₑ": {"along c": 24, "along a": 35, "along b": "over 50"}, "electron_density_of_states_mass_mₑ": 13, "effective_density_of_conduction_states_at_300_K_per_cm3": 1.2e+21, "conduction_bottom_at": "near k = (0.33, 0, 0)", "distance_to_the_next_conduction_band_of_its_spin_eV": 0.0, "distance_to_the_conduction_bottom_of_the_other_spin_eV": 2.06, "hole_mass_mₑ": 10, "hole_masses_by_direction_mₑ": {"along a": 4.7, "along c": 18, "along b": "over 50"}, "hole_density_of_states_mass_mₑ": 7.2, "effective_density_of_valence_states_at_300_K_per_cm3": 4.8e+20, "valence_top_at": "near k = (0, 0, 0.39)", "distance_to_the_next_valence_band_of_its_spin_eV": 0.0, "distance_to_the_valence_top_of_the_other_spin_eV": 0.1}, "structure": {"cell": {"a": 8.855, "b": 8.934, "c": 11.81}, "sites": [["Ni", "4a", 0.102, 0.1624, 0.1274], ["C", "4a", 0.0439, 0.3413, 0.3559], ["C", "4a", 0.0674, 0.5685, 0.8759], ["C", "4a", 0.0772, 0.9948, 0.629], ["C", "4a", 0.194, 0.3627, 0.6317], ["C", "4a", 0.2225, 0.8035, 0.3937], ["C", "4a", 0.248, 0.487, 0.1243], ["N", "4a", 0.0017, 0.9632, 0.1332], ["N", "4a", 0.0981, 0.7643, 0.3787], ["N", "4a", 0.1938, 0.9387, 0.6328], ["N", "4a", 0.2042, 0.366, 0.1208], ["H", "4a", 0.0694, 0.642, 0.9498], ["H", "4a", 0.0852, 0.6352, 0.7996], ["H", "4a", 0.0743, 0.3676, 0.654], ["H", "4a", 0.1573, 0.4855, 0.8839], ["H", "4a", 0.2055, 0.3053, 0.5504], ["H", "4a", 0.2573, 0.3011, 0.6959], ["S", "4a", 0.1089, 0.1711, 0.3416], ["S", "4a", 0.1025, 0.147, 0.9154]], "relaxed_in": "r²SCAN+rVV10", "starting_structure": "a measured one from the Crystallography Open Database"}, "ground_state": {"method": "r²SCAN+rVV10", "program": "dft", "energy_above_hull_meV_per_atom": 266, "magnetic_order": "ferromagnetic"}, "notes_on_the_results": {"notes": ["Electrons, whose edge lies at a point near k = (0.33, 0, 0): 23.5 mₑ along c, 35.2 along a and 80 along b, with a harmonic mean of 35.9. Their density-of-states mass, that of one band with both spins which would hold as many carriers as all their valleys do, is 13.1 mₑ. At the edge's own wavevector, the next band of its spin lies 0.02 eV higher. Among the states within 0.1 eV of the edge, that vertical distance falls to zero. The other spin's edge lies about 2.06 eV higher.", "Holes, whose edge lies at a point near k = (0, 0, 0.39): 4.68 mₑ along a, 18.1 along c and 58 along b, with a harmonic mean of 10.5. Their density-of-states mass, that of one band with both spins which would hold as many carriers as all their valleys do, is 7.15 mₑ. At the edge's own wavevector, the next band of its spin lies 0.01 eV lower. Among the states within 0.1 eV of the edge, that vertical distance falls to zero. The other spin's edge lies about 0.10 eV lower.", "The gap of these bands, 2.21 eV, is well under HSE06's, 3.83, but HSE06 can overstate the gaps of such compounds, so either may be the nearer.", "The remaining notes are on the crystal's structure and ground state.", "Its volume ends 6% smaller than in the measured structure from which it began."], "on_the_method": {"known_error": "We have no test on magnets or on bands as narrow as its electrons' and holes', whose masses depend strongly on the functional, and whose real carriers often hop as small polarons."}}, "run_times": {"this_property": ["r²SCAN+rVV10 single point with band energies, 8 runs (76 atoms, 64 k-points, spin-polarised): from 66 s (bands at 2 k-points) to 6.5 min (bands at 160 k-points) on 16 vCPUs (AMD EPYC), summing to 35 min.", "BoltzTraP2, band interpolation and Boltzmann transport (76 atoms, 21 bands, 116 irreducible k-points): 6 s on 4 vCPUs (AMD EPYC).", "Together these used 9.2 vCPU-hours."]}}